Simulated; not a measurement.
{"formula": "Co2AuZn3", "space_group": "Cmmm", "property": "relaxed structure and formation energy", "method": {"name": "r²SCAN", "program": "dft", "known_error": "On magnetic metals in our tests, it missed measured formation enthalpies by 0.08 eV per atom and volumes by 2% on average. Its competing phases and elements may have used any of our builds. Put on one zero, their energies agreed within 0.13 meV per atom in nine of ten, but about one magnetic run in fifty ended in another state."}, "notes": ["The values with spin–orbit coupling rest on a further run, with no atom moved and the spins started along c. All the others leave it out.", "The hull is built from a list of measured and predicted phases of these elements, in the same method. Most of those were relaxed by a learned potential and then loosely by DFT, which in a few left the potential's cell as it was.", "In our tests the cohesive energies of 22 transition metals missed by 0.4 eV per atom on average, and a compound carries its elements' errors in proportion.", "The states at the Fermi level are averaged over about 0.1 eV.", "A label such as Zn1 counts that element's sites, in the structure's order.", "The formation energy is relative to ferromagnetic fcc Co (lower in r²SCAN than its usual form), fcc Au and hcp Zn.", "Our list of phases has no other structure of this formula, so none was compared.", "r²SCAN puts the magnetic metals Cr, Fe and Co too low in energy beside many of their compounds, so one that has been made can seem unstable, most of all where that element is among its competing phases. In our tests, the formation energies of CoSb, Co₂P, Zr₂Co, HfCo₂, FeGe, FeSi and Cr₃Si lay about 0.1 to 0.2 eV per atom above measured ones, but those of Pt's alloys with Cr or Fe (CrPt₃, FePt, FePt₃ and Fe₃Pt) lay about as far below.", "r²SCAN can give a metal moments that are too large, or that the real one lacks, and can choose the wrong order."], "caution": "Some of these results are doubtful; see the notes after them.", "structure": {"cell": {"a": 3.839, "b": 11.66, "c": 3.586}, "sites": [["Co", "4i", 0, 0.3311, 0], ["Au", "2a", 0, 0, 0], ["Zn", "2c", 0.5, 0, 0.5], ["Zn", "4j", 0, 0.1753, 0.5]], "relaxed_in": "r²SCAN", "before_relaxation": {"source": "a guess, made by putting other elements into a known structure and scaling its cell", "space_group": "Cmmm", "cell": {"a": 4.042, "b": 12.225, "c": 3.094}, "sites": [["Co", "4i", 0, 0.3402, 0], ["Au", "2a", 0, 0, 0], ["Zn", "2c", 0.5, 0, 0.5], ["Zn", "4j", 0, 0.1696, 0.5]]}}, "values": {"formation_energy_eV_per_atom": -0.043, "energy_above_hull_meV_per_atom": 77, "cohesive_energy_eV_per_atom": 2.93, "band_gap_eV": 0.0, "states_at_fermi_level_per_eV_per_atom": 0.23, "unenhanced_sommerfeld_coefficient_mJ_per_K2_per_mol_of_atoms": 0.55, "density_g_per_cm3": 10.57, "volume_Å3_per_atom": 13.38, "magnetic_order": "ferromagnetic", "kind_of_order_is_decided_in_this_method": true, "net_moment_μB_per_formula_unit": 3.02, "formation_energy_with_spin_orbit_eV_per_atom": -0.051, "band_gap_with_spin_orbit_eV": 0.0, "states_at_fermi_level_with_spin_orbit_per_eV_per_atom": 0.25, "dimensions_of_bonding": 3, "is_polar": false, "nearest_neighbours_Å": {"Co–Zn": 2.55, "Au–Zn": 2.63}, "neighbours": {"Co": "8 Zn (2 at 2.55, 4 at 2.63 and 2 at 2.66 Å), 2 Co at 2.69 Å and 2 Au at 2.75 Å [cuboctahedron]", "Au": "8 Zn (4 at 2.63 and 4 at 2.72 Å) and 4 Co at 2.75 Å [cuboctahedron]", "Zn1": "4 Au at 2.63 Å, 4 Co at 2.66 Å and 4 Zn at 2.80 Å [cuboctahedron]", "Zn2": "6 Co (2 at 2.55 and 4 at 2.63 Å), 4 Zn (2 at 2.59 and 2 at 2.80 Å) and 2 Au at 2.72 Å [cuboctahedron]"}, "shortest_distances_of_other_pairs_Å": {"Au–Au": 3.59}, "lowest_mixture_of_other_formulas": [{"formula": "AuZn3", "space_group": "Pm-3n", "share_of_atoms": 0.667, "formation_energy_eV_per_atom": -0.18, "structure_is_from": "the Materials Project"}, {"formula": "Co", "share_of_atoms": 0.333}], "energy_above_that_mixture_meV_per_atom": 77}, "notes_on_the_results": {"notes": ["DFT reaches this structure both by itself and after a learned potential has taken the relaxation's first steps. No distortion of lower symmetry was looked for, except any that an order of spins or orbitals brings, so the crystal may be unstable against one.", "The crystal's relaxation moved far from the starting structure."]}, "run_times": {"relaxation_and_ground_state": ["The learned potential PET-OMat, first guess at the structure, which DFT may not use (6 atoms): 11 s on 4 vCPUs (AMD EPYC).", "r²SCAN single point, 26 runs: from 9 s (6 atoms, 576 k-points, light settings) to 52 s (6 atoms, 1,080 k-points, spin-polarised) on 4 vCPUs (AMD EPYC), summing to 11 min.", "r²SCAN single point, 38 runs (spin-polarised): from 9 s (12 atoms, 280 k-points, light settings) to 33 s (12 atoms, 560 k-points) on 16 vCPUs (AMD EPYC), summing to 11 min.", "r²SCAN relaxation, 20 runs (spin-polarised): from 12 s (6 atoms, 432 k-points, 6 steps) to 72 s (12 atoms, 240 k-points, 12 steps) on 16 vCPUs (AMD EPYC), summing to 9.4 min.", "r²SCAN relaxation (6 atoms, 224 k-points, spin-polarised, 6 steps): 24 s on 4 vCPUs (AMD EPYC).", "r²SCAN single point with band energies (6 atoms, 1,080 k-points, bands at 415 k-points, spin-polarised): 13 s on 16 vCPUs (AMD EPYC).", "r²SCAN single point with density of states (6 atoms, 256 k-points, 2,048-point k-mesh for the density of states, spin-polarised): 18 s on 16 vCPUs (AMD EPYC).", "r²SCAN+SOC single point with density of states (6 atoms, 256 k-points, 2,048-point k-mesh for the density of states): 25 s on 16 vCPUs (AMD EPYC).", "Together these used 6.4 vCPU-hours."]}}